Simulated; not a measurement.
{"formula": "SrGa2Al", "space_group": "Pnma", "property": "Bader charges", "method": {"name": "r²SCAN, with Bader's analysis of the density", "program": "our DFT code", "known_error": "In our tests on over 100 crystals, our DFT code's and VASP's mean charges of an element differed by 0.01 e in the median, and by about 0.3 e at most, in perchlorates, where our DFT code's match a calculation with all the electrons."}, "notes": ["A Bader charge is not an oxidation state: in a salt it's usually smaller, and in an alloy it also counts how the atoms share the space.", "Our own script averages the atoms' charges, and gives any maximum of the density on a bond between two like atoms of a non-metal or metalloid to those atoms.", "Electrons between the atoms, as in an electride, count as an atom's unless the density has a maximum there."], "values": {"mean_charges_e": {"Sr": 1.36, "Ga": -1.15, "Al": 0.94}, "mean_basin_volumes_Å3": {"Sr": 20.0, "Ga": 27.9, "Al": 15.3}}, "structure": {"cell": {"a": 7.578, "b": 4.195, "c": 11.474}, "sites": [["Sr", "4c", 0.1272, 0.25, 0.1361], ["Ga", "4c", 0.0413, 0.25, 0.6572], ["Ga", "4c", 0.2019, 0.25, 0.8511], ["Al", "4c", 0.1344, 0.25, 0.4382]], "relaxed_in": "r²SCAN", "starting_structure": "a calculated one from the Alexandria database"}, "ground_state": {"method": "r²SCAN", "program": "our DFT code", "energy_above_hull_meV_per_atom": 12, "magnetic_order": "none"}, "run_times": {"this_property": ["Our DFT code, r²SCAN single point with Bader charges (16 atoms, 240 k-points): 19 s on 16 vCPUs (AMD EPYC)."]}}